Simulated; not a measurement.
{"formula": "Cs2NaFeCl6", "space_group": "Fm-3m", "property": "a magnetic insulator's quasiparticle gap, and each spin's band edges", "method": {"name": "spin-polarised G₀W₀, starting from the crystal as relaxed in r²SCAN+U+rVV10 (U = 2.5 eV on Fe)", "program": "VASP 6.6.1", "settings": {"start": "r²SCAN+U"}, "as_run": ["The shifts are those of like states in self-consistent r²SCAN+U, at the edges' k-points and others near them in energy. That run has a U of 4 eV, starts from the collinear filling of the d orbitals, and tries no other."], "by_quantity": ["band gap, least direct gap: G₀W₀ from r²SCAN+U", "band gap: G₀W₀ from r²SCAN+U with spin–orbit coupling"], "spin_orbit_shift_from": {"band gap": "r²SCAN+U"}, "in_general": "One step of many-body perturbation theory corrects each spin's band edges, in the ground state's magnetic order. Multiplets and phonons are left out, as is spin–orbit coupling unless named. Against 15 magnets' measured, mostly optical gaps, G₀W₀ from r²SCAN missed by 0.35 eV on average. From HSE06 it was near for Mn²⁺, and otherwise 0.8–1.8 eV too wide. In one more, nearly gapless in r²SCAN, both were far too narrow. VASP calculates every self-energy. Our own scripts extrapolate its results in mesh and basis, carry the basis's effect from state to state by a fit, interpolate between k-points, and add spin–orbit shifts from r²SCAN+U, or else PBEsol+U.", "caveats": ["In tests on several magnets, a second GW code with other pseudopotentials gave gaps up to 0.6 eV wider or narrower, which the stated numerical error doesn't cover.", "Iron's U was chosen here to suit measured enthalpies, one measured voltage and the measured band gap of Fe₂O₃."]}, "caution": "Some of these results are doubtful; see the notes after them.", "structure": {"cell": {"a": 10.265}, "sites": [["Cs", "8c", 0.25, 0.25, 0.25], ["Na", "4a", 0, 0, 0], ["Fe", "4b", 0.5, 0.5, 0.5], ["Cl", "24e", 0.2664, 0, 0]], "relaxed_in": "r²SCAN+U+rVV10 (U = 2.5 eV on Fe)", "starting_structure": "a measured one from the Crystallography Open Database"}, "values": {"band_gap_by_G₀W₀_from_r²SCAN+U_in_eV": 4.31, "least_direct_gap_within_one_spin_by_G₀W₀_from_r²SCAN+U_in_eV": 4.31, "splitting_of_the_conduction_edge_between_the_spins_by_G₀W₀_from_r²SCAN+U_in_eV": 0, "splitting_of_the_valence_edge_between_the_spins_by_G₀W₀_from_r²SCAN+U_in_eV": 0, "edges_in_opposite_spins_by_G₀W₀_from_r²SCAN+U": false, "band_gap_of_the_r²SCAN+U_run_from_which_G₀W₀_starts_in_eV": 2.36, "margin_from_the_conduction_edge_up_to_the_lowest_empty_d_level_by_G₀W₀_from_r²SCAN+U_in_eV": 0, "band_gap_by_G₀W₀_from_r²SCAN+U_with_spin–orbit_coupling_in_eV": 4.29, "splitting_of_the_conduction_edge_between_the_spins_by_G₀W₀_from_r²SCAN+U_with_spin–orbit_coupling_in_eV": 0, "margin_from_the_conduction_edge_up_to_the_lowest_empty_d_level_by_G₀W₀_from_r²SCAN+U_with_spin–orbit_coupling_in_eV": 0}, "notes_on_the_results": {"notes": ["G₀W₀ from r²SCAN+U, by VASP, on its structure and magnetic order from r²SCAN+U+rVV10, with the screening's full dependence on frequency and without spin–orbit coupling or phonons. The start has a U of 2.5 eV on Fe, on which the result depends. G₀W₀'s self-energy takes that term's place.", "Band gap by G₀W₀: 4.31 eV, direct. That is in the zone of the magnetic cell, which is twice as large as the crystal's primitive cell and folds its bands. Other k-points, in another valley or along a flat band, lie so near an edge in energy that whether the gap is direct is too close to tell.", "By their charge within the atoms' spheres, the states at the top are 62% Cl p and 13% Fe d, and those at the bottom 81% Fe d. In these runs r²SCAN+U's own gap is 2.36 eV, and these two states lie 2.56 eV apart in it. The electrons' permittivity ε∞, in the RPA on r²SCAN+U's orbitals, is 2.9 on the finest mesh. The quasiparticles' weights Z are 0.74 at the top and 0.65 at the bottom.", "Convergence: meshes of 2 and 8 k-points, with the screening and the empty bands cut off at 100 eV, put the two edge states 4.65 eV apart. Extrapolating the mesh changes that by +0.01 eV, and extrapolating the basis by −0.35 eV. These steps are numerical, and only their sum is G₀W₀'s gap. The basis's effect was found on a coarse mesh, in the chemical cell with parallel spins, with cutoffs of up to 320 eV, and carried to these states by a fit on their orbitals. The gap's numerical error is about ±0.16 eV, mostly from the basis.", "With spin–orbit coupling and the spins along c, the gap is 4.29 eV. The shifts are those of like states in self-consistent r²SCAN+U, at the edges' k-points and others near them in energy. That run has a U of 4 eV, starts from the collinear filling of the d orbitals, and tries no other."], "on_the_method": {"caveats": ["Its least direct gap is in the zone of its magnetic cell, which is larger than the crystal's primitive cell and folds its bands, so an indirect gap can appear direct.", "The gap's numerical error is about ±0.16 eV, mostly from the basis."], "uncertainty_of_the_calculation": {"band gap": "0.16 eV"}}}, "run_times": {"this_calculation": ["VASP, G₀W₀@r²SCAN+U quasiparticle energies with their ground state, 2 runs (100 eV screening cutoff, spin-polarised): 2.9 min (10 atoms, 1 k-point, 656 bands) and 14 min (20 atoms, 2 k-points, 1,312 bands) on 16 vCPUs (AMD EPYC).", "VASP, G₀W₀@r²SCAN+U quasiparticle energies with their ground state, 3 runs (spin-polarised): from 15 min (10 atoms, 1 k-point, 2,624 bands, 260 eV screening cutoff) to 69 min (20 atoms, 2×2×2 k-mesh, 1,312 bands, 100 eV screening cutoff) on 32 vCPUs (Intel Xeon), summing to 1.8 h.", "VASP, r²SCAN+U band energies with and without spin–orbit coupling, including their ground state (20 atoms, 1 k-point, spin-polarised): 21 min on 16 vCPUs (Intel Xeon).", "Together these used 66 vCPU-hours."]}}